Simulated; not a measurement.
{"material": "amorphous Ni₅₆Ta₂₈P₁₆", "nominal_atomic_percent": {"Ni": 56.0, "P": 16.0, "Ta": 28.0}, "how_its_cells_were_made": "The learned potential PET-MAD-S 1.6 cooled 6 melts of about 100 atoms (starting temperature 2100 to 2600 K) at 23 to 29 K/ps, with its pressure corrected to DFT's, to 45% of their starting temperature, and then to 300 K in a few ps. VASP, in r²SCAN at one k-point, without spin, then relaxed each glass's atoms and volume at 0 K. So fast a quench leaves more disorder than a real glass has, and the composition may really crystallise or unmix.", "cells": 6, "density": {"method": "The volume that VASP's r²SCAN gave after the learned potential's quench.", "known_error": "Against 31 measured amorphous metals it was 3% high on average, and its root-mean-square error in a change was 9%.", "g_per_cm3": 11.5}, "resistivity": {"method": "Calculated by the Kubo–Greenwood formula, in r²SCAN without spin, by our plane-wave PAW DFT code, at 500 eV on a shifted 3×3×3 mesh. The formula's delta function is broadened to a half-width of 0.1 eV at 1/e of its height. The cells' conductivities are averaged over the axes and then over the cells. The structure is VASP's relaxed one, with no thermal motion, so the temperature enters only by the Fermi function. Spin–orbit coupling, localisation beyond the cell, and a real sample's impurities, voids and surfaces are left out.", "known_error": "It narrowly missed our bar on 93 measured amorphous metals with under 40% of Mn, Fe and Co. It was about 10% low on average, and the root-mean-square error of the logarithm was 26% (32% among films), against 53% for one constant. By a split made afterwards, the 71 that are based on transition metals give 21% against 28%, with 83% of clearly different pairs in the right order, where our bar is 85%. All ten that measure over 300 µΩ cm came out at 0.4 to 0.7 of that. Only one of the 93 held nitrogen, and none was a boride or phosphide of an early transition metal.", "numerical_tests": "In tests on other cells, a 4×4×4 mesh moved seven resistivities by −2 to +7%. In PBEsol, 200 atoms moved three glasses' by about 1%, and raised a better conductor's by 19%. Our own sum on VASP's matrix elements agreed within 3% in three cells, in r²SCAN and PBEsol.", "cautions": ["Some of these results are doubtful; see the notes after them."], "at_300_k_microohm_cm": 197.0, "its_standard_error_over_the_cells": 2.0, "by_cell_microohm_cm": {"1": 205.0, "2": 193.0, "3": 198.0, "4": 197.0, "5": 189.0, "6": 200.0}, "at_other_broadenings_microohm_cm": {"0.05 eV": 199.0, "0.2 eV": 190.0, "0.4 eV": 181.0}, "notes_on_the_results": {"cautions": ["In cell 1, the program found no broadening at which the conductivity is level at 300 K.", "Among the checked alloys that were calculated at 100 to 200 µΩ cm, one constant did as well as this method (22%), so a small difference from another such alloy may not be real."]}}, "thermal_conductivity": {"method": "The electrons' part is from the same Kubo–Greenwood sums, in r²SCAN without spin, by our plane-wave PAW DFT code. The vibrations' part is by the harmonic theory of Allen and Feldman, in r²SCAN without spin, by our plane-wave PAW DFT code. That relaxed the atoms of cells 1 and 2 again, and found the force constants by perturbation theory, at 500 eV and Γ with the levels smeared by 0.2 eV. They were interpolated to 4×4×4 wavevectors, and the theory's delta function was given a standard deviation of 0.58 to 0.59 meV. The structure is frozen at every temperature. Anharmonicity and the long free paths of sound waves are left out.", "known_error": "It failed our check on 17 totals from laboratories, with a root-mean-square error of the logarithm of 44%, against 42% for a guess from one resistivity for all. Without one paper's three Fe–Sn films, whose values are indirect, those are 27 and 39%. By a split made afterwards, the seven non-magnetic ones, all bulk glasses of Zr or Pd, give 9 and 15%, but are too few to judge by. The electrons' part has the resistivity's error. In five non-magnetic glasses the vibrations' part was 0.4 to 0.8 of what the measured total leaves after the Wiedemann–Franz law. Only room temperature was compared.", "total_at_300_k_w_per_m_k": 4.29, "electrons_part_at_300_k_w_per_m_k": 3.75, "their_lorenz_number_v2_per_k2": 2.46e-08, "vibrations_part_at_300_k_w_per_m_k": 0.54, "total_by_temperature_w_per_m_k": {"100 K": 1.65, "150 K": 2.34, "200 K": 3.0, "250 K": 3.64, "300 K": 4.29, "400 K": 5.59, "500 K": 6.91, "600 K": 8.25}}, "thermopower": {"method": "The same Kubo–Greenwood sums, in r²SCAN without spin, by our plane-wave PAW DFT code.", "known_error": "It isn't converged in the mesh or the broadening, and halving or doubling that flipped its sign in about a third of 270 alloys. In three papers' nine glasses, eight of them based on Ca or Ga, its sign was right, and its root-mean-square error was 4 µV/K, against 6 for guessing zero. It didn't follow their changes with composition.", "at_300_k_microvolt_per_k": 2.5, "its_standard_error_over_the_cells": 0.9, "at_other_broadenings_microvolt_per_k": {"0.05 eV": 1.6, "0.2 eV": 1.3}}, "density_of_states": {"method": "Our sums over the same levels, in r²SCAN without spin, by our plane-wave PAW DFT code, each broadened by exp(−x²/s²) with s = 0.15 eV, and counting both spins.", "known_error": "It wasn't checked against measurements. A measured Sommerfeld coefficient is larger than the bare one, by the electrons' coupling to vibrations and spins.", "at_the_fermi_level_per_ev_and_atom": 0.63, "bare_sommerfeld_coefficient_mj_per_k2_and_mole_of_atoms": 1.5, "by_depth_below_the_fermi_level_per_ev_and_atom": {"0.5 eV": 0.84, "1 eV": 1.2, "1.5 eV": 1.67, "2 eV": 1.75, "2.5 eV": 1.7, "3 eV": 1.77, "3.5 eV": 1.52, "4 eV": 1.04, "4.5 eV": 0.73, "5 eV": 0.39, "5.5 eV": 0.4, "6 eV": 0.39, "6.5 eV": 0.35, "7 eV": 0.32, "7.5 eV": 0.29, "8 eV": 0.24}}, "thermodynamics": {"method": "Our harmonic sums over the modes of cells 1 and 2, in r²SCAN without spin, by our plane-wave PAW DFT code, at constant volume and with no part for electrons or spins.", "known_error": "They weren't checked against measurements. They leave out anharmonicity, expansion, the glass transition and the configurational entropy.", "heat_capacity_j_per_g_k": {"100 K": 0.161, "150 K": 0.209, "200 K": 0.235, "250 K": 0.249, "300 K": 0.258, "400 K": 0.268, "500 K": 0.273, "600 K": 0.276}, "vibrational_entropy_at_300_k_j_per_k_and_mole_of_atoms": 31.5, "zero_point_energy_mev_per_atom": 36.2}, "run_times": ["r²SCAN ground state and Kubo–Greenwood sums in our DFT code, 6 runs (100 atoms): 225 to 232 s each on 16 vCPUs (AMD EPYC).", "r²SCAN relaxation, perturbation theory and Allen–Feldman sums in our DFT code, 2 runs (100 atoms): 692 to 712 s each on 16 vCPUs (AMD EPYC)."]}